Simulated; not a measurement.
{"property": "core-level binding energies and their shifts (XPS)", "surface": "amorphous SiO₂ with 4.1 Si–CH₃ per nm²", "species": "Zr(NMe2)4 (tetrakis(dimethylamido)zirconium), adsorbed whole. No atom of it is within bonding distance of the surface, and it has no ordinary hydrogen bond.", "structure_from": "r²SCAN+rVV10 in our DFT code relaxed it, after a search with a learned potential. It's the lowest structure found in which the adsorbate stays whole, and its reactions, which may lead lower, weren't searched for. In that functional it lies at -0.82 eV from the clean slab and the free adsorbate.", "series": ["Core levels after adsorption of compounds of Zr on amorphous SiO₂ with 4.1 Si–CH₃ per nm², changing the ligands", "Core levels after adsorption of the compounds M(NMe2)4 on amorphous SiO₂ with 4.1 Si–CH₃ per nm², changing the central atom M", "Core levels after adsorption of Zr(NMe2)4 on the metals, nitrides and oxides that meet in selective deposition, changing the surface", "Core levels after adsorption of Zr(NMe2)4 on amorphous SiO₂, changing how the surface is ended"], "slab": "The slab was cut from a glass that the learned potential PET-MAD-S 1.6 quenched from the melt, and that r²SCAN+rVV10 relaxed to zero stress. Its lower part is held, and the cut bonds there are capped with H or OH. That potential chose which silanols to condense, and annealed the top, and r²SCAN+rVV10 then chose among several forms. CH₃ took the place of every silanol's OH, and one Si bears two. Here its cell has 54 O, 29 Si, 48 H, 14 C, Zr and 4 N in all, on 1.45 nm², which makes 0.69 of the added species per nm². This is one patch of 1.5 nm² of one glass, whose sites differ from each other and from other patches'. It has strained small rings, and hollows about 5 Å deep. Its CH₃ are crowded, so taking one off can also release strain.", "definition": "A binding energy is the energy that takes one electron out of that atom's core shell, with the other electrons relaxed and the nuclei held, as in the main line of an X-ray photoelectron spectrum (XPS). It counts from the clean face's vacuum level, with the substrate's own lines held where they are on the clean face, as spectra are aligned in practice. A measured spectrum counts from the sample's Fermi level, and so lies several eV lower, so it's the distances between the lines here, the substrate's included, that compare with one. A shift is this line less the other, so that a positive one is a higher binding energy. Its initial-state part is the change in the depth of the shell's Kohn–Sham level without a hole, and its final-state part is the rest, which is negative where the hole is better screened. Satellites, multiplets and vibrations are left out.", "method": "Plane-wave PAW DFT in VASP 6.6.1, in r²SCAN, HSE06 and PBEsol, all on that one structure, with a cutoff of 450 eV, real-space projectors, Gaussian smearing of 0.05 eV, the Γ point, and the Coulomb kernel cut off across the vacuum. The PAW files are O, Si_GW, H, C, Zr_sv and N_GW. Each energy is the difference of two self-consistent total energies, with and without the hole (ΔSCF). The hole is spherical and has no spin, and the rest of the core is frozen. The runs have no spin. The electron leaves the slab. Our own classical correction turns the thin slab, with a hole in every cell, into a thick solid with one hole. It treats the hole as a charge in a layered dielectric (after Komsa and Pasquarello, Phys. Rev. Lett. 110, 095505, 2013), whose permittivity is the slab's own answer to a field in r²SCAN. With a hole the bands' fillings are held, with few or no empty bands, so VASP's warnings of too few bands and of their order are expected. The energy is minimised until a step gains under 3 meV, or for at most 16 steps (twice, if those still gain over 30), in PBEsol from the ground state's orbitals, and then in each other functional from the last one's. That aims at the state which grows out of the ground state, though where the hole pulls an empty level down, electrons can drift into it. Charges are Bader's, from critic2, and count the hole's own. They're only a rough guide to a shift, since a hole makes its atom's basin swell, and the border between two atoms of one element moves easily. So a species' gain of Bader electrons overstates what the hole draws from the slab, most of all where its atom is bonded to the surface. A bond here is a distance within about 0.4 Å of the sum of two covalent radii.", "scale": "The calculation gives only differences, so each functional is made to match one measured line of each element, which no shift depends on: Zr 3d5/2 at 178.8 eV from the Fermi level in zirconium (as given by the X-Ray Data Booklet), with HSE06 made to match r²SCAN on ZrCl4 gas instead; N 1s at 405.52 eV in NH3 gas (as given by Jana and Herbert, 2023); C 1s at 290.84 eV in CH4 gas (as given by Wang and Chong, 2025); O 1s at 539.9 eV in H2O gas (as given by Ozaki et al., 2016); Si 2p3/2 at 107.1 eV in SiH4 gas (our estimate from the 107.3 eV that Ozaki et al., 2016 give for Si 2p, which we take for the doublet's centre). ", "known_errors": "Our lab check was on OH, water and small molecules on oxides, half of them on TiO₂. r²SCAN missed 14 measured shifts between two lines of one element in one sample by 0.30 eV on average, or 11% of their mean size (HSE06 by 0.31 eV and PBEsol by 0.29 eV), and by 1.1 at most, and had the right sign in 14 of the 14 of 0.2 eV or more. It missed 4 distances between lines of unlike elements by 0.34 eV on average, or 0.16% (HSE06 by 0.26 eV and PBEsol by 0.53 eV), and by 0.5 at most. That met our own marks. It had no case like this one, with such a species on this sort of substrate, so these values' errors may be larger. A transition metal's own line in a compound is less sure: r²SCAN missed 6 measured shifts of Ti, Cr, Fe and Co between gases by 0.45 eV on average, or 18% (HSE06 by 0.30 eV). The scale of Zr is set in a metallic crystal, and carries over to other materials less well. On such scales r²SCAN's binding energies of gases were off from measurements by -0.1 to +0.1 eV for Sn, -1.2 to -0.3 eV for Ti, -1.1 to -0.3 eV for Cr, +0.3 to +0.4 eV for Fe and +0.2 to +0.9 eV for Co (at most 0.3%), and no other element was tested. A distance between such a line and another element's has that error too, and shifts between like compounds should be surer. On the molecules by which we chose the PAW files, r²SCAN's shifts differed on average from those of all-electron PySCF, whose whole core relaxes, by 0.05 eV for Zr (2%; 4 molecules; 0.05 eV in the final-state part alone), 0.04 eV for N (1%; 8 molecules; 0.02 eV in the final-state part alone), 0.05 eV for C (1%; 10 molecules; 0.03 eV in the final-state part alone), 0.03 eV for O (2%; 8 molecules; 0.05 eV in the final-state part alone) and 0.18 eV for Si (7%; 6 molecules; 0.11 eV in the final-state part alone). In tests on a few insulators and semiconductors, a line moved by 0.03 eV on average and 0.16 at most with the holes twice as far apart, at the same coverage (21 holes, in PBEsol); by 0.03 eV on average and 0.10 at most with a thicker slab (9 holes, in PBEsol); by 0.01 eV on average and 0.08 at most with a finer k-mesh (15 holes, in PBEsol); by 0.03 eV on average and 0.13 at most with a cutoff of 600 eV and exact projectors (9 holes, in r²SCAN). Between our thin slabs of one compound, the distance of the substrate's own lines from each other varies by up to about 0.4 eV (0.7 in SrTiO₃). No shift of a surface species from a free molecule was checked against measurements, and such a one also has the error of the face's vacuum level. The lines are for this coverage, and include the field of the species in the other cells. In three PBEsol tests outside metals, a quarter of the coverage moved a line by 0.14 to 0.37 eV, or 14 to 27% of the species' change to the vacuum level. A line also depends on its structure: bonds 0.02 Å shorter moved one molecule's Hf 4f by 0.22 eV.", "substrate": {"about": "Its own lines are of a hole on one atom near the clean slab's middle, which is only 5 Å under its outermost atoms, moved by their initial-state shifts to the mean of that element's atoms there.", "binding_energy_eV": {"Si 2p3/2": {"r²SCAN": 108.09, "HSE06": 108.1, "PBEsol": 107.83}, "O 1s": {"r²SCAN": 537.34, "HSE06": 537.28, "PBEsol": 537.31}}, "standard_deviation_of_those_atoms'_levels_in_r²SCAN_eV": {"Si": 0.22, "O": 0.18}, "electronic_permittivity_in_the_slab's_middle_in_r²SCAN": 2.3, "change_of_the_vacuum_level_from_the_clean_face's_in_r²SCAN_eV": 0.13}, "lines": [{"line": "Zr 3d5/2", "atom": "Zr1", "which_is": "Zr in Zr(NMe2)4 (which has no bond to the surface), bonded to 4 N", "atoms_like_it_with_itself": 1, "bond_lengths_ang": {"N": [2.04, 2.06, 2.07, 2.07]}, "height_over_the_clean_face's_outermost_heavy_atom_ang": 1.9, "binding_energy_eV": {"r²SCAN": 184.55, "HSE06": 184.55, "PBEsol": 184.23}, "shifts": [{"from": "free Zr(NMe2)4's Zr bonded to 4 N", "eV": {"r²SCAN": -0.67, "HSE06": -0.67, "PBEsol": -0.7}, "initial-state_part_in_r²SCAN_eV": -0.1, "final-state_part_in_r²SCAN_eV": -0.57}], "in_r²SCAN": {"bader_charge_without_and_with_the_hole_e": [2.33, 2.23], "species'_gain_of_bader_electrons_with_the_hole": 0.05, "correction_for_the_hole's_images_already_included_eV": 2.59}}, {"line": "N 1s", "atom": "N2", "which_is": "N in Zr(NMe2)4 (which has no bond to the surface), bonded to 2 C and Zr", "atoms_like_it_with_itself": 4, "bond_lengths_ang": {"C": [1.45, 1.45], "Zr": [2.06]}, "height_over_the_clean_face's_outermost_heavy_atom_ang": 3.1, "binding_energy_eV": {"r²SCAN": 402.17, "HSE06": 402.21, "PBEsol": 402.3}, "shifts": [{"from": "free Zr(NMe2)4's N bonded to 2 C and Zr", "eV": {"r²SCAN": -0.67, "HSE06": -0.67, "PBEsol": -0.71}, "initial-state_part_in_r²SCAN_eV": -0.13, "final-state_part_in_r²SCAN_eV": -0.54}], "in_r²SCAN": {"bader_charge_without_and_with_the_hole_e": [-1.31, -1.21], "species'_gain_of_bader_electrons_with_the_hole": 0.04, "range_of_the_like_atoms'_initial-state_shifts_from_this_one_eV": [-0.05, 0.15], "correction_for_the_hole's_images_already_included_eV": 2.65}}, {"line": "C 1s", "atom": "C3", "which_is": "C in Zr(NMe2)4 (which has no bond to the surface), bonded to 3 H and N", "atoms_like_it_with_itself": 8, "bond_lengths_ang": {"H": [1.09, 1.1, 1.1], "N": [1.45]}, "height_over_the_clean_face's_outermost_heavy_atom_ang": 3.6, "binding_energy_eV": {"r²SCAN": 290.17, "HSE06": 290.2, "PBEsol": 290.12}, "shifts": [{"from": "free Zr(NMe2)4's C bonded to 3 H and N (the mean of 8 such atoms, at 290.89 eV in r²SCAN, which lie from 290.81 to 290.98)", "eV": {"r²SCAN": -0.72, "HSE06": -0.72, "PBEsol": -0.75}, "initial-state_part_in_r²SCAN_eV": -0.2, "final-state_part_in_r²SCAN_eV": -0.52}], "in_r²SCAN": {"bader_charge_without_and_with_the_hole_e": [0.42, -0.74], "species'_gain_of_bader_electrons_with_the_hole": 0.03, "range_of_the_like_atoms'_initial-state_shifts_from_this_one_eV": [-0.09, 0.22], "correction_for_the_hole's_images_already_included_eV": 2.7}}], "agreement_of_the_functionals": {"shifts_whose_sign_they_agree_on": 3, "shifts_whose_sign_they_disagree_on": 0, "their_mean_span": "0.04 eV, or 5% of the shifts' mean size"}, "clean_face's_top_atoms'_binding_energies_in_r²SCAN_eV": ["C bonded to 3 H and Si, 0.7 Å deep: 289.31"], "structure": {"about": "In Å, with z along the outward normal. The atoms with lines are numbered, and the rest of the species and the slab's nearest atoms follow.", "cell_ang": [[12.048, 0.0, 0.0], [-0.184, 12.041, 0.0], [0.0, 0.0, 26.0]], "atoms": ["Zr1 0.00 0.00 0.00", "N2 -1.49 -0.77 1.20", "C3 2.36 1.21 1.69", "C 0.15 -2.64 -1.41", "N 0.12 -1.21 -1.67", "C 0.03 -0.92 -3.08", "H -0.74 -3.14 -1.83", "H 1.03 -3.13 -1.85", "H 0.15 -2.84 -0.33", "H 0.90 -1.32 -3.65", "H -0.02 0.15 -3.26", "H -0.86 -1.38 -3.53", "C -1.54 -0.69 2.64", "C -2.56 -1.59 0.67", "H -1.48 -1.68 3.11", "H -0.70 -0.09 3.02", "H -2.47 -0.22 2.99", "H -2.48 -1.66 -0.42", "H -3.55 -1.17 0.91", "H -2.53 -2.61 1.07", "C 2.52 -1.15 1.41", "N 1.75 0.03 1.11", "H 2.58 -1.34 2.49", "H 3.55 -1.08 1.03", "H 2.06 -2.04 0.95", "H 1.77 2.10 1.45", "H 2.43 1.14 2.79", "H 3.38 1.37 1.31", "C 0.57 2.47 -1.32", "N -0.44 1.95 -0.42", "C -1.38 2.95 0.03", "H 1.30 1.68 -1.57", "H 0.15 2.82 -2.28", "H 1.14 3.30 -0.88", "H -2.11 2.50 0.71", "H -0.88 3.77 0.56", "H -1.94 3.39 -0.81", "H 2.95 0.74 -2.95", "H 2.59 10.60 -1.84", "H 3.35 2.45 -2.78", "H -3.02 -3.89 -2.57", "O 2.66 8.09 -3.44", "H -4.23 -2.81 -1.87", "O -3.33 3.43 -2.99", "H -2.41 1.10 -1.87", "H 3.64 9.42 -1.09", "C 3.74 1.43 -2.65", "H 3.95 1.28 -1.59", "O -1.72 -0.02 -5.70", "H -3.37 -0.22 -2.55", "O -1.11 4.96 -3.49", "O -1.42 2.58 -4.56", "H 4.32 10.93 -1.68", "H -4.02 0.76 -1.23", "O -1.40 -2.66 -6.14", "C 3.59 10.16 -1.89", "O 3.50 10.15 -4.82", "C -3.43 0.79 -2.15", "Si -2.21 3.94 -4.04", "O 1.19 6.05 -3.41", "C -4.08 -3.78 -2.34"]}, "run_times": ["the ground state of a slab in VASP, in PBEsol and then r²SCAN and then HSE06, with its answer to a field (150 atoms): 1,663 s on 16 vCPUs (AMD EPYC).", "a core hole of a slab in VASP, in PBEsol and then r²SCAN and then HSE06, 3 runs (150 atoms): 863 to 953 s each on 16 vCPUs (AMD EPYC)."]}